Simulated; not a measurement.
{"formula": "HfTiAg4", "space_group": "P4/mmm", "property": "magnetic ground state among collinear orders", "method": {"name": "r²SCAN", "program": "dft", "known_error": "On metals with no moment on V to Ni or in an f shell in our tests, it told rightly whether a magnet has a net moment or is an antiferromagnet in 4 of 7, gave moments to 7 of 18 that have no magnetic order, and made weak magnets' moments several times too large. Its competing phases and elements may have used any of our builds. Put on one zero, their energies agreed within 0.13 meV per atom in nine of ten, but about one magnetic run in fifty ended in another state."}, "notes": ["The moments are spins alone, and a site's is that within a sphere whose radius is about 0.4 of its atom's shortest bond.", "A label such as Ag2 counts that element's sites, in the structure's order.", "The values with spin–orbit coupling rest on a further run, with no atom moved and the spins started along c. All the others leave it out.", "The polarisation is averaged over about 0.1 eV.", "r²SCAN can give a metal moments that are too large, or that the real one lacks, and can choose the wrong order."], "caution": "Some of these results are doubtful; see the notes after them.", "structure": {"cell": {"a": 3.459, "c": 8.892}, "sites": [["Hf", "1a", 0, 0, 0], ["Ti", "1d", 0.5, 0.5, 0.5], ["Ag", "2g", 0, 0, 0.3366], ["Ag", "2h", 0.5, 0.5, 0.1757]], "relaxed_in": "r²SCAN", "starting_structure": "a calculated one from the Open Quantum Materials Database"}, "values": {"magnetic_order": "ferromagnetic", "kind_of_order_is_decided_in_this_method": true, "net_moment_μB_per_formula_unit": 0.4, "magnetisation_T": 0.044, "site_moments_μB": {"Hf": -0.29, "Ti": 0.82, "Ag2": -0.04}, "spin_polarisation_at_fermi_level_percent": 17, "with_spin_orbit": {"sizes_of_spin_moments_μB": {"Hf": 0.29, "Ti": 0.81}, "net_spin_moment_μB_per_formula_unit": 0.41}, "without_it_on_the_same_k_points": {"sizes_of_spin_moments_μB": {"Hf": 0.29, "Ti": 0.81}, "net_spin_moment_μB_per_formula_unit": 0.4}, "list_of_orders": [{"order": "parallel spins", "energy_meV_per_magnetic_atom": 0}, {"order": "spins opposed in none of the Ti–Ti pairs at 3.46 Å, none at 4.89 Å and 3/4 of the Hf–Ti pairs at 5.07 Å", "energy_meV_per_magnetic_atom": 5.5}, {"order": "spins opposed in none of the Ti–Ti pairs at 3.46 Å, none at 4.89 Å and half of the Hf–Ti pairs at 5.07 Å", "energy_meV_per_magnetic_atom": 15.0}]}, "ground_state": {"method": "r²SCAN", "program": "dft", "energy_above_hull_meV_per_atom": 90}, "notes_on_the_results": {"notes": ["By their coarse meshes of k-points, the list's energies can be several meV off.", "The opposed moments on Hf are too small to count in the order's name, and over 0.5 μB they would make it ferrimagnetic.", "This is the lowest state found from nine collinear starts. The list's distances and energies, per Ti, are from rougher runs with fewer k-points, on the structure relaxed from parallel spins. With the full k-points, and relaxed only where that promised a gain, the best other state of short period (spins opposed in none of the Ti–Ti pairs at 3.46 Å, none at 4.89 Å and half of Hf–Ti at 5.07 Å) lies 11.2 meV per Ti higher. An order that turns over less often, as with two layers up and two down, or unevenly, as with one spin in four, lies closer to parallel spins, at +6.2 meV per Ti with the full k-points, but isn't counted as the best other state. The list leaves out further states, from +43 up."]}}